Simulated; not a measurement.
{"property": "XPS core-level shifts at a defect", "host": "bulk 2H-WSe₂", "formula": "WSe2", "space_group": "P6_3/mmc", "defect": "Mo on a site of W next to P on a site of Se", "symbol": "Mo_W–P_Se(-1)", "charge": -1, "series": ["Core-level shifts of P in bulk 2H-WSe₂", "Core-level shifts of Mo in bulk 2H-WSe₂", "Core-level shifts of the host's atoms around a guest on a site of W next to P on a site of Se in bulk 2H-WSe₂"], "method": "Every value is calculated by DFT, and not measured, in the plane-wave PAW program VASP 6.6.1. The cell has 120 sites, on the measured lattice (Schutte et al., Journal of Solid State Chemistry, 1987, doi:10.1016/0022-4596(87)90057-0), with one mean-value k-point, a cutoff of 320 eV and the PAW files Mo_sv, P_GW, Se_GW and W_sv. The start is the lowest state of this charge in an earlier search of many sites, shapes and spins, in r²SCAN and HSE06. Its relaxation is in the meta-GGA r²SCAN, as a closed shell. That state's bonds, charges and core levels are used to choose at most three atoms, within 5.5 Å of the defect. On that structure, r²SCAN, the screened hybrid HSE06 and the GGA PBEsol give each one's binding energy as the difference of two total energies (ΔSCF), without and with a whole core hole. Its electron leaves the cell, the valence electrons relax, and the atoms and the other core electrons are held. The hole has no spin, and there is no spin–orbit coupling. Such an energy holds a constant of the PAW file, so only its shift is given, from a reference in the same supercell. Our own code aligns each cell with the perfect one by its far atoms' core levels, and takes out the potential of a charged defect's images, as Kumagai and Oba's point charges (Phys. Rev. B 89, 195205) in the crystal's calculated static permittivity. Bader charges are from critic2, with the smooth valence density summed in the whole density's basins, so they can differ from all-electron ones. The warm-ups start from neutral atoms' density, which in a charged cell draws a harmless warning from VASP's mixer (BRMIX).", "definitions": "A positive shift is to a higher binding energy. It's that between two peaks of one sample, with one Fermi level, in the limit of few defects. A defect that moves the Fermi level also moves all the peaks together, which isn't counted. A charged defect's own potential is counted, with no screening by free carriers or by a nearby defect of the other sign. The initial-state part is from the Kohn–Sham core level in the ground state, and the screening part is the rest, which is negative where the electrons screen the hole better than at the reference. The final state is the one that an SCF with a closed shell reached, and there are no satellites, widths or intensities. Few atoms lie beside a dilute defect, so a shift doesn't show that its peak could be seen. A small v is a vacancy.", "lab_check": "This method missed its lab check, whose mark was a mean miss of 25%. On 36 shifts of a host's atom with one or two known bonds changed, r²SCAN's mean miss was 0.63 eV, or 56% of the measured shifts' mean size (59% in HSE06 and 52% in PBEsol). Of the 34 that were measured at 0.3 eV or more, it gave 33 the right sign and 1 almost no shift, but it gave the smaller shift of Si–H in silicon the wrong sign. All are lines of O, C, Si, Ge or As, so no metal's line was checked, and none was measured at a lone defect in a bulk crystal. They are of the same bond at a surface, at an interface or in a film, where its strain, screening and charge differ. Our shift was too large in 13 of the 14 where our defect was charged (mostly O–H), and too small in 15 of the 22 where it was neutral. On 6 shifts between two forms of a guest, mostly in heavily doped or implanted samples, r²SCAN's mean miss was 2.55 eV (89%), with every sign right. Most of that miss is from two shifts in SiO₂ between forms of opposite charge, which it made about 2.5 times too large.", "known_error": "In our tests in r²SCAN, a cell about twice as large moved 35 shifts at 16 charged defects by a mean 0.02 eV (1.5% of their mean size) and at most 0.08, and 12 shifts at 6 neutral ones by a mean 0.04 eV (6%) and at most 0.15, at a deep defect in silicon. A cutoff of 600 eV with harder PAW files for the light elements moved 20 shifts by a mean 0.01 eV (0.7%). Like atoms' core levels in the perfect cells differ by up to 0.04 eV, and mostly by under 0.01, so a shift of under 0.1 eV means little. Searching 61 defects again, with three times the random moves, found a lower state at 7 of their 183 stable charges (4%).", "notes": ["In our tests on a few gas molecules, the frozen core of this PAW file for P made P 2p shifts about 8% larger than all-electron ΔSCF's in PySCF.", "In our test on one pair of gas molecules, the frozen core of this PAW file for Mo made the Mo 3d shift 7% larger than all-electron ΔSCF's in PySCF."], "lines": [{"line": "P 2p", "atom": "P1", "which": "the defect's own P", "neighbours_in_r²SCAN": "2 W at 2.43 Å and 1 Mo at 2.44 Å", "Bader_charge_in_r²SCAN_e": -0.56, "against": "the line of P_Se(-1) in the same crystal", "shift_eV": {"r²SCAN": 0.01, "HSE06": 0.02, "PBEsol": 0.01}, "agreement_between_methods": "The three methods agree that it's within 0.1 eV of zero. They span 0.01 eV.", "parts_in_r²SCAN_eV": {"initial_state": 0.05, "screening": -0.04}, "alignment_and_images_included_in_r²SCAN_eV": 0.01, "reference_sites_in_r²SCAN": [{"neighbours": "3 W at 2.44 Å", "Bader_charge_e": -0.58}]}, {"line": "Mo 3d", "atom": "Mo2", "which": "the defect's own Mo", "neighbours_in_r²SCAN": "1 P at 2.44 Å and 5 Se at 2.52 to 2.53 Å", "Bader_charge_in_r²SCAN_e": 0.96, "against": "the line of Mo_W(0) in the same crystal", "shift_eV": {"r²SCAN": -0.58, "HSE06": -0.6, "PBEsol": -0.56}, "agreement_between_methods": "The three methods agree on the sign. They span 0.04 eV, or 7% of their mean size.", "parts_in_r²SCAN_eV": {"initial_state": -0.61, "screening": 0.03}, "alignment_and_images_included_in_r²SCAN_eV": -0.25, "reference_sites_in_r²SCAN": [{"neighbours": "6 Se at 2.52 Å", "Bader_charge_e": 0.98}]}, {"line": "Se 3d", "atom": "Se5", "which": "the Se whose bonds the defect changes most, or one of several such, which is on or near a site of its own, 2.5 Å from the nearest part of the defect", "neighbours_in_r²SCAN": "1 Mo at 2.52 Å and 2 W at 2.52 Å", "Bader_charge_in_r²SCAN_e": -0.54, "against": "the line of Se in the perfect crystal", "shift_eV": {"r²SCAN": -0.49, "HSE06": -0.5, "PBEsol": -0.46}, "agreement_between_methods": "The three methods agree on the sign. They span 0.04 eV, or 8% of their mean size.", "parts_in_r²SCAN_eV": {"initial_state": -0.45, "screening": -0.04}, "alignment_and_images_included_in_r²SCAN_eV": -0.25, "reference_sites_in_r²SCAN": [{"neighbours": "3 W at 2.52 Å", "Bader_charge_e": -0.54}]}], "structure_in_r²SCAN": {"shape": "One P lies on a 3-fold site of Se, with 2 W at 2.43 Å and 1 Mo at 2.44 Å. One Mo lies on a 6-fold site of W, with 1 P at 2.44 Å, 5 Se at 2.52 to 2.53 Å and 2 W at 3.22 Å. Those two atoms are 2.44 Å apart.", "largest_force_eV_per_Å": 0.02, "triplet_above_the_closed_shell_at_this_structure_and_k_point_eV": 1.27, "nearest_and_most_shifted_atoms": {"columns": "atom, x, y and z (Å from the defect's middle), Bader charge (e), and initial-state shift (eV; Mo 3d, P 2p, Se 3d and W 4f) from its own site in the perfect crystal, or for one of the defect's own atoms from its reference", "rows": ["P1 0.804 0.465 -0.792 -0.56 +0.05", "Mo2 -0.804 -0.465 0.792 +0.96 -0.61", "W3 2.412 -0.458 0.783 +1.04 -0.61", "W4 0.809 2.318 0.784 +1.04 -0.61", "Se5 0.807 0.465 2.489 -0.54 -0.45", "Se6 -0.820 -2.349 -0.887 -0.54 -0.41", "Se7 -2.444 0.464 -0.887 -0.54 -0.41", "Se8 -0.828 -2.381 2.445 -0.55 -0.41", "Se9 -2.476 0.473 2.445 -0.55 -0.41", "Se10 -0.820 3.283 -0.888 -0.55 -0.38", "Se11 2.434 -2.352 -0.889 -0.55 -0.38", "Se12 2.433 3.285 -0.890 -0.55 -0.37", "Se13 4.062 0.465 -0.890 -0.55 -0.37", "W14 -2.481 2.359 0.775 +1.08 -0.34", "W15 0.804 -3.329 0.775 +1.08 -0.34", "W16 -2.465 -3.320 0.773 +1.07 -0.32", "Se17 2.442 -2.379 2.440 -0.56 -0.39"]}, "references": {"Mo_W(0)": "One Mo lies on a 6-fold site of W, with 6 Se at 2.52 Å.", "P_Se(-1)": "One P lies on a 3-fold site of Se, with 3 W at 2.44 Å."}, "primitive_cell_Å": ["3.2820 0.0000 0.0000", "-1.6410 2.8423 0.0000", "0.0000 0.0000 12.9600"], "supercell_matrix": [[0, -4, 0], [1, 0, 1], [-5, -3, 0]], "nearest_image_Å": 13.1}, "run_times": ["r²SCAN relaxation in VASP, with core levels and a triplet's single point, 3 runs (120 atoms): 386 to 707 s each on 16 vCPUs (AMD EPYC).", "r²SCAN relaxation of the perfect cell in VASP, with core levels (120 atoms): 341 s on 16 vCPUs (AMD EPYC).", "r²SCAN single point in VASP, and its Bader charges in critic2, 4 runs (120 atoms): 134 to 258 s each on 16 vCPUs (AMD EPYC, Intel Xeon).", "r²SCAN single points without a core hole and with each, in VASP, from a semilocal warm-up, 4 runs (120 atoms): 286 to 784 s each on 16 vCPUs (AMD EPYC, Intel Xeon).", "HSE06 single point without a core hole, in VASP, from a semilocal warm-up, 4 runs (120 atoms): 956 to 1,592 s each on 16 vCPUs (AMD EPYC, Intel Xeon).", "HSE06 single point with a core hole, in VASP, from a semilocal warm-up, 6 runs (120 atoms): 878 to 1,214 s each on 16 vCPUs (AMD EPYC, Intel Xeon).", "PBEsol single points without a core hole and with each, in VASP, from a semilocal warm-up, 4 runs (120 atoms): 114 to 312 s each on 16 vCPUs (AMD EPYC).", "PBEsol single point without a core hole, in VASP, from a semilocal warm-up (120 atoms): 109 s on 16 vCPUs (AMD EPYC)."]}